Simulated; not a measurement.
{"material": "amorphous Al₀.₉Si₀.₁O₁.₅₅ on SiGe", "family": "amorphous insulators on silicon, germanium and other cubic channels", "design": {"channel": "SiGe", "host": "Al", "guest": "Si", "share": 0.1, "nitrogen": 0}, "what": "one periodic stack of amorphous Al₀.₉Si₀.₁O₁.₅₅ and SiGe(001), with two interfaces", "formula": "Al50Ge44O103Si50", "method": "A stack is periodic, with two abrupt interfaces on SiGe(001), and has no native oxide, interlayer, hydrogen or fixed charge. The insulator has just enough extra anions to take the electrons of the faces' cut bonds. The channel is an unstrained, ordered cell of eight atoms, and not a random alloy. The insulator was melted and quenched between the faces by the learned potential PET-MAD, with every mass set to 25 u, under restraints that keep the channel whole, its back bonds free of anions, the anions apart and the film unpolarised. Then r²SCAN relaxed it for up to about eight steps at one k-point, with the channel's inner planes held, and lined up the two sides by the potentials at their atoms. The insulator's edges are medians over 6 cells of the glass alone, which PET-MAD quenched and r²SCAN relaxed. They are from PBE0 with 1/ε∞ of exact exchange, in one snapshot of PET-MAD's zero-point and 300 K vibrations. The channel's edges are HSE06's at r²SCAN's lattice, with the valence edge raised as spin–orbit coupling raises r²SCAN's. The code is our DFT code, but for the channel's lattice and spin–orbit shift and the glass's ε∞, which are VASP's.", "check_against_measurements": {"summary": "This method failed its check, against internal photoemission from one group on 12 channels and photoemission from seven groups on silicon. Between channels, a change in the insulator's conduction edge over the channel's valence edge was 0.68 eV off (root mean square), where 0.5 was allowed and predicting no change gives 0.70. A change of insulator was 0.69 eV off for electrons, against 0.64, and 0.87 for holes, against 0.92. Without silica, both were about twice as far off as predicting no change. Against internal photoemission, the conduction edges of insulators other than silica lay 0.5 eV too low on silicon, on average, and 0.5 eV too high on germanium. Barriers for holes were 0.7 eV too high on average, and Al₂O₃'s and HfO₂'s on silicon 0.9 to 2.3 eV too high. Nine of the alloy channels weren't compared, SiGe among them. The channel's gap, which the barrier for electrons subtracts, is unchecked, as are the density, the permittivity and the bonds.", "properties": {}}, "caveats": ["The potential feels no long-range field, and it sets where the ions near the interface end up, and so the interface's dipole. Melting eight pairs again in r²SCAN moved their mean barriers by up to 0.7 eV, and the standard errors leave that out.", "A stack has a gap if r²SCAN gives it over 0.3 eV at its one k-point. The others are averaged in, and the mean is unsound if they are the majority.", "By our own rule, a cell is partly crystallised if its cations' strongest Bragg peak is over half a perfect crystal's. Glassy ones have 0.15 to 0.4 of it, and some lie between.", "The hybrid's gaps of these glasses can miss those of real films by about 2 eV either way. Silica's is 9.9 eV against a measured 8.9 (Afanas'ev and Stesmans, 2000)."], "this_stack": {"electron_barrier_ev": 2.95, "hole_barrier_ev": 3.67, "r2scan_gap_at_one_k_point_ev": 0.565}, "mean_of_all_stacks": {"electron_barrier_ev": 2.174, "hole_barrier_ev": 4.445, "percent_with_a_gap": 80.0}, "partly_crystallised": false, "strongest_bragg_peak_of_the_cations": 0.208, "mean_atom_of_the_channel_faces": {"bonds_to_insulator_anions": 1.938, "bonds_to_insulator_cations": 0.062, "bonds_along_the_face": 0.0, "share_with_under_four_bonds": 0.125}, "largest_force_left_ev_angstrom": 0.173, "quench_ps": 13.8, "structure_from_learned_potential": {"lattice_angstrom": [[11.106, 0.0, 0.0], [0.0, 11.106, 0.0], [0.0, 0.0, 33.089]], "sites_fractional": [["Si", 0.9559, 0.9445, 0.4254], ["Ge", 0.2297, 0.276, 0.429], ["Si", 0.02, 0.5318, 0.4224], ["Ge", 0.2436, 0.7407, 0.4242], ["Si", 0.5341, 0.0372, 0.4183], ["Ge", 0.7552, 0.2278, 0.413], ["Si", 0.5316, 0.5163, 0.429], ["Ge", 0.7241, 0.7492, 0.4173], ["Si", 0.1087, 0.3811, 0.3789], ["Ge", 0.3684, 0.1369, 0.3849], ["Si", 0.1137, 0.8669, 0.3812], ["Ge", 0.3832, 0.6146, 0.3826], ["Si", 0.6213, 0.3741, 0.3813], ["Ge", 0.8821, 0.0965, 0.3746], ["Si", 0.6115, 0.8843, 0.3742], ["Ge", 0.8767, 0.6296, 0.3791], ["Si", 0.0004, 0.2433, 0.3369], ["Ge", 0.2436, 0.0026, 0.3405], ["Si", 0.0011, 0.7484, 0.3358], ["Ge", 0.2462, 0.4984, 0.3378], ["Si", 0.4988, 0.2502, 0.3383], ["Ge", 0.7432, 0.9951, 0.3324], ["Si", 0.4967, 0.7448, 0.3366], ["Ge", 0.7465, 0.4999, 0.3379], ["Si", 0.1223, 0.125, 0.2937], ["Ge", 0.3778, 0.375, 0.2937], ["Si", 0.1223, 0.625, 0.2937], ["Ge", 0.3778, 0.875, 0.2937], ["Si", 0.6223, 0.125, 0.2937], ["Ge", 0.8778, 0.375, 0.2937], ["Si", 0.6223, 0.625, 0.2937], ["Ge", 0.8778, 0.875, 0.2937], ["Si", 0.0027, 0.0, 0.2517], ["Ge", 0.2472, 0.25, 0.2517], ["Si", 0.0027, 0.5, 0.2517], ["Ge", 0.2472, 0.75, 0.2517], ["Si", 0.5027, 0.0, 0.2517], ["Ge", 0.7472, 0.25, 0.2517], ["Si", 0.5027, 0.5, 0.2517], ["Ge", 0.7472, 0.75, 0.2517], ["Si", 0.1223, 0.375, 0.2098], ["Ge", 0.3778, 0.125, 0.2098], ["Si", 0.1223, 0.875, 0.2098], ["Ge", 0.3778, 0.625, 0.2098], ["Si", 0.6223, 0.375, 0.2098], ["Ge", 0.8778, 0.125, 0.2098], ["Si", 0.6223, 0.875, 0.2098], ["Ge", 0.8778, 0.625, 0.2098], ["Si", 0.0027, 0.25, 0.1678], ["Ge", 0.2472, 0.0, 0.1678], ["Si", 0.0027, 0.75, 0.1678], ["Ge", 0.2472, 0.5, 0.1678], ["Si", 0.5027, 0.25, 0.1678], ["Ge", 0.7472, 0.0, 0.1678], ["Si", 0.5027, 0.75, 0.1678], ["Ge", 0.7472, 0.5, 0.1678], ["Si", 0.1223, 0.125, 0.1259], ["Ge", 0.3778, 0.375, 0.1259], ["Si", 0.1223, 0.625, 0.1259], ["Ge", 0.3778, 0.875, 0.1259], ["Si", 0.6223, 0.125, 0.1259], ["Ge", 0.8778, 0.375, 0.1259], ["Si", 0.6223, 0.625, 0.1259], ["Ge", 0.8778, 0.875, 0.1259], ["Si", 0.0065, 0.0013, 0.0836], ["Ge", 0.2519, 0.247, 0.081], ["Si", 0.007, 0.5022, 0.085], ["Ge", 0.2586, 0.743, 0.085], ["Si", 0.4959, 0.0095, 0.0841], ["Ge", 0.7511, 0.2479, 0.0829], ["Si", 0.5119, 0.4912, 0.0827], ["Ge", 0.7561, 0.7445, 0.0867], ["Si", 0.1286, 0.3838, 0.0432], ["Ge", 0.3965, 0.1422, 0.0329], ["Si", 0.1401, 0.8777, 0.0455], ["Ge", 0.3967, 0.6243, 0.043], ["Si", 0.6383, 0.3758, 0.0367], ["Ge", 0.8911, 0.1329, 0.041], ["Si", 0.6264, 0.8768, 0.0529], ["Ge", 0.9073, 0.6463, 0.0441], ["Si", 0.9933, 0.2854, 0.0007], ["Ge", 0.261, 0.9962, 0.0001], ["Si", 0.0564, 0.7462, 0.999], ["Ge", 0.2484, 0.5207, 0.0023], ["Si", 0.569, 0.2257, 0.9884], ["Ge", 0.7471, 0.9933, 0.0097], ["Si", 0.5413, 0.7435, 0.0084], ["Ge", 0.7804, 0.5228, 0.0032], ["O", 0.306, 0.3543, 0.4668], ["O", 0.7665, 0.1024, 0.7702], ["O", 0.3963, 0.1682, 0.6916], ["O", 0.584, 0.2627, 0.9423], ["Si", 0.3554, 0.506, 0.9143], ["Al", 0.4557, 0.487, 0.5255], ["O", 0.5823, 0.5381, 0.5609], ["O", 0.8223, 0.1805, 0.9248], ["O", 0.1294, 0.2273, 0.4702], ["O", 0.787, 0.0539, 0.5791], ["O", 0.5097, 0.4972, 0.4762], ["O", 0.875, 0.454, 0.5451], ["Si", 0.0232, 0.389, 0.7882], ["Al", 0.6265, 0.5247, 0.8908], ["O", 0.0041, 0.3333, 0.9019], ["Si", 0.3757, 0.9709, 0.8659], ["Al", 0.8265, 0.2476, 0.6383], ["O", 0.8271, 0.5822, 0.9537], ["O", 0.0044, 0.7542, 0.5994], ["O", 0.5558, 0.1189, 0.8049], ["O", 0.9598, 0.2579, 0.6003], ["O", 0.4369, 0.8878, 0.6709], ["Al", 0.6882, 0.2093, 0.801], ["O", 0.4478, 0.8839, 0.8951], ["Al", 0.6645, 0.0697, 0.7278], ["O", 0.929, 0.8911, 0.5299], ["O", 0.7164, 0.9888, 0.6874], ["O", 0.236, 0.966, 0.9505], ["O", 0.5338, 0.1446, 0.547], ["Al", 0.666, 0.623, 0.7343], ["O", 0.0008, 0.5559, 0.8939], ["O", 0.3541, 0.6505, 0.9149], ["O", 0.5924, 0.9719, 0.6084], ["O", 0.7834, 0.5967, 0.6117], ["O", 0.6613, 0.7863, 0.4689], ["Al", 0.875, 0.7298, 0.6251], ["Al", 0.7983, 0.8208, 0.504], ["O", 0.0269, 0.8285, 0.9598], ["O", 0.664, 0.6707, 0.9929], ["O", 0.9902, 0.2496, 0.7815], ["O", 0.8484, 0.778, 0.9095], ["O", 0.8231, 0.8585, 0.7434], ["Al", 0.5341, 0.23, 0.6633], ["Al", 0.5038, 0.2018, 0.8473], ["Al", 0.706, 0.2664, 0.9073], ["O", 0.1418, 0.6346, 0.9859], ["O", 0.2293, 0.9647, 0.8687], ["Al", 0.7972, 0.5576, 0.8145], ["Al", 0.564, 0.9568, 0.7997], ["O", 0.4963, 0.9666, 0.459], ["O", 0.3157, 0.527, 0.7204], ["O", 0.6264, 0.2145, 0.7125], ["O", 0.3643, 0.6065, 0.5467], ["Si", 0.5584, 0.8735, 0.4902], ["O", 0.4901, 0.4624, 0.9041], ["O", 0.6788, 0.1871, 0.6372], ["O", 0.5612, 0.9611, 0.7462], ["O", 0.9398, 0.1772, 0.525], ["O", 0.4295, 0.7766, 0.5914], ["Al", 0.7721, 0.8288, 0.6924], ["Al", 0.0483, 0.7843, 0.5509], ["O", 0.2585, 0.4486, 0.8817], ["O", 0.1857, 0.8209, 0.7972], ["Al", 0.9571, 0.7071, 0.8777], ["O", 0.0951, 0.3838, 0.5318], ["Si", 0.0275, 0.1384, 0.6218], ["O", 0.7805, 0.8958, 0.9668], ["O", 0.512, 0.3817, 0.6848], ["O", 0.1709, 0.207, 0.7326], ["Al", 0.4707, 0.7528, 0.9197], ["Al", 0.7505, 0.5646, 0.5596], ["O", 0.6635, 0.9306, 0.521], ["Al", 0.3129, 0.8828, 0.7782], ["O", 0.0621, 0.8245, 0.8753], ["O", 0.4191, 0.242, 0.6204], ["O", 0.6798, 0.8688, 0.8155], ["O", 0.3225, 0.0177, 0.7541], ["O", 0.2019, 0.8607, 0.5488], ["O", 0.0542, 0.0418, 0.5837], ["O", 0.5411, 0.5464, 0.7562], ["O", 0.6395, 0.1285, 0.4329], ["O", 0.4173, 0.9224, 0.8201], ["O", 0.1168, 0.0682, 0.804], ["O", 0.9709, 0.488, 0.4649], ["Al", 0.2935, 0.2193, 0.6537], ["O", 0.0672, 0.6571, 0.5226], ["Al", 0.4636, 0.619, 0.5914], ["Al", 0.7359, 0.0121, 0.6335], ["Al", 0.0923, 0.9167, 0.8234], ["O", 0.75, 0.4239, 0.9053], ["O", 0.2566, 0.163, 0.5451], ["Al", 0.8999, 0.4554, 0.9252], ["O", 0.7612, 0.6502, 0.7739], ["O", 0.6335, 0.0982, 0.9954], ["O", 0.8572, 0.2587, 0.452], ["O", 0.4028, 0.7674, 0.7513], ["O", 0.6295, 0.7509, 0.7067], ["Al", 0.6218, 0.3729, 0.7238], ["Al", 0.2196, 0.3846, 0.7278], ["O", 0.2601, 0.3626, 0.6752], ["O", 0.3752, 0.3555, 0.5414], ["O", 0.6173, 0.6747, 0.9124], ["O", 0.0581, 0.2011, 0.968], ["Al", 0.3894, 0.6089, 0.7578], ["O", 0.8683, 0.6842, 0.8357], ["Al", 0.1008, 0.4365, 0.8762], ["O", 0.9063, 0.4486, 0.8086], ["O", 0.0897, 0.4453, 0.7498], ["Al", 0.4077, 0.2114, 0.5665], ["O", 0.9941, 0.0544, 0.7357], ["O", 0.0004, 0.031, 0.4605], ["Al", 0.9758, 0.1823, 0.9226], ["O", 0.1335, 0.3975, 0.8244], ["O", 0.8005, 0.8619, 0.6383], ["Al", 0.5353, 0.4585, 0.8047], ["O", 0.9321, 0.9084, 0.8083], ["O", 0.423, 0.5613, 0.6362], ["Al", 0.9606, 0.3179, 0.5513], ["Al", 0.802, 0.5317, 0.663], ["Al", 0.978, 0.1808, 0.4725], ["O", 0.7893, 0.6871, 0.5305], ["O", 0.6508, 0.5232, 0.8374], ["Al", 0.7401, 0.7196, 0.9445], ["Al", 0.6334, 0.0375, 0.5614], ["Al", 0.382, 0.4702, 0.6742], ["O", 0.8537, 0.6789, 0.678], ["O", 0.1558, 0.1599, 0.6405], ["Al", 0.3405, 0.7681, 0.5458], ["O", 0.8471, 0.3871, 0.6562], ["O", 0.1342, 0.6197, 0.4278], ["O", 0.3767, 0.5359, 0.8054], ["O", 0.4482, 0.3417, 0.8329], ["O", 0.6631, 0.2358, 0.8564], ["Al", 0.0062, 0.5195, 0.5152], ["O", 0.7136, 0.4967, 0.7071], ["O", 0.9084, 0.3899, 0.9785], ["Al", 0.9196, 0.0359, 0.5513], ["O", 0.6374, 0.611, 0.42], ["O", 0.6416, 0.3499, 0.7786], ["O", 0.3077, 0.4538, 0.9585], ["Al", 0.218, 0.0177, 0.5678], ["O", 0.9089, 0.1091, 0.6491], ["Al", 0.8084, 0.7962, 0.7974], ["Al", 0.4471, 0.9122, 0.6204], ["Al", 0.3255, 0.1627, 0.74], ["Si", 0.0753, 0.139, 0.7635], ["Al", 0.8861, 0.9884, 0.7642], ["Al", 0.4995, 0.8462, 0.7145], ["Al", 0.1387, 0.9256, 0.91], ["Al", 0.2327, 0.3027, 0.5133], ["O", 0.4149, 0.1087, 0.8744], ["O", 0.3235, 0.3185, 0.7669], ["O", 0.8606, 0.8506, 0.4482], ["O", 0.3398, 0.0102, 0.5993], ["O", 0.0039, 0.0223, 0.9154], ["O", 0.4459, 0.8142, 0.5109], ["Al", 0.3031, 0.3973, 0.8164], ["O", 0.4805, 0.8043, 0.9701], ["Al", 0.9075, 0.9052, 0.9341]]}, "structure_after_r2scan": {"lattice_angstrom": [[11.106, 0.0, 0.0], [0.0, 11.106, 0.0], [0.0, 0.0, 33.089]], "sites_fractional": [["Si", 0.9601, 0.9482, 0.4181], ["Ge", 0.2207, 0.2762, 0.4278], ["Si", 0.0056, 0.5258, 0.4202], ["Ge", 0.2241, 0.7351, 0.4358], ["Si", 0.5294, 0.0335, 0.4165], ["Ge", 0.7506, 0.2267, 0.4126], ["Si", 0.5263, 0.5222, 0.4277], ["Ge", 0.7254, 0.7561, 0.4147], ["Si", 0.1046, 0.3808, 0.3777], ["Ge", 0.3643, 0.1373, 0.3848], ["Si", 0.1234, 0.8623, 0.3786], ["Ge", 0.3691, 0.6282, 0.3832], ["Si", 0.6181, 0.3759, 0.3803], ["Ge", 0.8823, 0.104, 0.3713], ["Si", 0.6073, 0.8825, 0.3726], ["Ge", 0.8677, 0.6274, 0.3771], ["Si", 0.0011, 0.2458, 0.3351], ["Ge", 0.2447, 0.0015, 0.3392], ["Si", 0.0, 0.7472, 0.3358], ["Ge", 0.2463, 0.5, 0.3383], ["Si", 0.4967, 0.2496, 0.3384], ["Ge", 0.7418, 0.9939, 0.3323], ["Si", 0.4933, 0.7423, 0.3362], ["Ge", 0.743, 0.497, 0.3365], ["Si", 0.1223, 0.125, 0.2937], ["Ge", 0.3778, 0.375, 0.2937], ["Si", 0.1223, 0.625, 0.2937], ["Ge", 0.3778, 0.875, 0.2937], ["Si", 0.6223, 0.125, 0.2937], ["Ge", 0.8778, 0.375, 0.2937], ["Si", 0.6223, 0.625, 0.2937], ["Ge", 0.8778, 0.875, 0.2937], ["Si", 0.0027, 0.0, 0.2517], ["Ge", 0.2472, 0.25, 0.2517], ["Si", 0.0027, 0.5, 0.2517], ["Ge", 0.2472, 0.75, 0.2517], ["Si", 0.5027, 0.0, 0.2517], ["Ge", 0.7472, 0.25, 0.2517], ["Si", 0.5027, 0.5, 0.2517], ["Ge", 0.7472, 0.75, 0.2517], ["Si", 0.1223, 0.375, 0.2098], ["Ge", 0.3778, 0.125, 0.2098], ["Si", 0.1223, 0.875, 0.2098], ["Ge", 0.3778, 0.625, 0.2098], ["Si", 0.6223, 0.375, 0.2098], ["Ge", 0.8778, 0.125, 0.2098], ["Si", 0.6223, 0.875, 0.2098], ["Ge", 0.8778, 0.625, 0.2098], ["Si", 0.0027, 0.25, 0.1678], ["Ge", 0.2472, 0.0, 0.1678], ["Si", 0.0027, 0.75, 0.1678], ["Ge", 0.2472, 0.5, 0.1678], ["Si", 0.5027, 0.25, 0.1678], ["Ge", 0.7472, 0.0, 0.1678], ["Si", 0.5027, 0.75, 0.1678], ["Ge", 0.7472, 0.5, 0.1678], ["Si", 0.1223, 0.125, 0.1259], ["Ge", 0.3778, 0.375, 0.1259], ["Si", 0.1223, 0.625, 0.1259], ["Ge", 0.3778, 0.875, 0.1259], ["Si", 0.6223, 0.125, 0.1259], ["Ge", 0.8778, 0.375, 0.1259], ["Si", 0.6223, 0.625, 0.1259], ["Ge", 0.8778, 0.875, 0.1259], ["Si", 0.0047, 0.0015, 0.0837], ["Ge", 0.2488, 0.2473, 0.081], ["Si", 0.004, 0.504, 0.0844], ["Ge", 0.2553, 0.7448, 0.0846], ["Si", 0.4925, 0.0108, 0.0839], ["Ge", 0.7474, 0.2499, 0.0837], ["Si", 0.5076, 0.4942, 0.0824], ["Ge", 0.752, 0.7467, 0.0854], ["Si", 0.1221, 0.3801, 0.0425], ["Ge", 0.3861, 0.1387, 0.0314], ["Si", 0.1311, 0.8731, 0.0439], ["Ge", 0.391, 0.6261, 0.0417], ["Si", 0.6292, 0.372, 0.0366], ["Ge", 0.8851, 0.1325, 0.0425], ["Si", 0.6208, 0.8795, 0.0513], ["Ge", 0.8971, 0.6423, 0.041], ["Si", 0.988, 0.2746, 0.0004], ["Ge", 0.253, 0.9877, 0.9973], ["Si", 0.049, 0.7405, 0.9968], ["Ge", 0.241, 0.5168, 0.0029], ["Si", 0.5534, 0.2239, 0.9889], ["Ge", 0.7409, 0.0022, 0.0103], ["Si", 0.5316, 0.7506, 0.0061], ["Ge", 0.7877, 0.4936, 0.0035], ["O", 0.2838, 0.3611, 0.4668], ["O", 0.7351, 0.0886, 0.7688], ["O", 0.3685, 0.153, 0.6886], ["O", 0.5608, 0.2578, 0.9421], ["Si", 0.3308, 0.4926, 0.9149], ["Al", 0.4333, 0.4733, 0.5217], ["O", 0.5561, 0.5181, 0.5594], ["O", 0.801, 0.1768, 0.9235], ["O", 0.1208, 0.2169, 0.468], ["O", 0.7626, 0.041, 0.5775], ["O", 0.4975, 0.4888, 0.4735], ["O", 0.8487, 0.4378, 0.543], ["Si", 0.9991, 0.3776, 0.7867], ["Al", 0.5972, 0.5062, 0.8876], ["O", 0.9802, 0.32, 0.8996], ["Si", 0.3473, 0.9518, 0.8634], ["Al", 0.803, 0.2344, 0.6385], ["O", 0.8015, 0.5539, 0.9522], ["O", 0.9748, 0.7415, 0.5973], ["O", 0.5234, 0.1049, 0.8028], ["O", 0.9346, 0.2423, 0.5987], ["O", 0.4091, 0.8646, 0.6677], ["Al", 0.6563, 0.1941, 0.7997], ["O", 0.4247, 0.8638, 0.8907], ["Al", 0.6352, 0.0568, 0.7259], ["O", 0.8998, 0.8781, 0.5283], ["O", 0.6923, 0.9765, 0.6861], ["O", 0.2205, 0.9605, 0.9479], ["O", 0.5107, 0.137, 0.5451], ["Al", 0.6385, 0.6087, 0.7327], ["O", 0.9707, 0.5421, 0.8913], ["O", 0.3328, 0.6372, 0.9168], ["O", 0.5666, 0.9641, 0.6089], ["O", 0.7601, 0.5745, 0.6123], ["O", 0.6654, 0.7993, 0.4685], ["Al", 0.8481, 0.7129, 0.6244], ["Al", 0.7595, 0.8082, 0.5149], ["O", 0.0201, 0.8181, 0.9557], ["O", 0.6511, 0.6782, 0.9907], ["O", 0.9646, 0.2384, 0.7805], ["O", 0.8241, 0.7616, 0.913], ["O", 0.7943, 0.8447, 0.7421], ["Al", 0.5078, 0.217, 0.6612], ["Al", 0.4719, 0.186, 0.8459], ["Al", 0.679, 0.2524, 0.9058], ["O", 0.1349, 0.6291, 0.9842], ["O", 0.2018, 0.9429, 0.8671], ["Al", 0.7689, 0.5444, 0.8132], ["Al", 0.5317, 0.9433, 0.7971], ["O", 0.4895, 0.9655, 0.4578], ["O", 0.289, 0.5128, 0.7171], ["O", 0.5966, 0.2013, 0.7101], ["O", 0.3429, 0.5952, 0.5415], ["Si", 0.5426, 0.8665, 0.4883], ["O", 0.4608, 0.4457, 0.9], ["O", 0.6549, 0.1774, 0.635], ["O", 0.531, 0.9482, 0.7434], ["O", 0.9235, 0.1619, 0.5234], ["O", 0.412, 0.7643, 0.586], ["Al", 0.7449, 0.8147, 0.6913], ["Al", 0.025, 0.7704, 0.5496], ["O", 0.2272, 0.4409, 0.8848], ["O", 0.1527, 0.8058, 0.7948], ["Al", 0.9264, 0.6942, 0.8771], ["O", 0.0692, 0.3713, 0.5295], ["Si", 0.0022, 0.1221, 0.62], ["O", 0.7785, 0.9177, 0.9678], ["O", 0.4843, 0.3695, 0.6815], ["O", 0.1407, 0.1914, 0.73], ["Al", 0.4483, 0.7401, 0.9192], ["Al", 0.7227, 0.541, 0.561], ["O", 0.6306, 0.9141, 0.5259], ["Al", 0.2798, 0.8673, 0.7757], ["O", 0.0286, 0.8132, 0.8737], ["O", 0.3933, 0.2286, 0.6179], ["O", 0.6474, 0.8557, 0.8129], ["O", 0.2903, 0.9996, 0.75], ["O", 0.1788, 0.8473, 0.5454], ["O", 0.0299, 0.0261, 0.5817], ["O", 0.5127, 0.5311, 0.7536], ["O", 0.6385, 0.1212, 0.4298], ["O", 0.385, 0.9078, 0.8168], ["O", 0.0877, 0.0525, 0.8021], ["O", 0.9507, 0.481, 0.4619], ["Al", 0.2675, 0.2059, 0.651], ["O", 0.037, 0.6447, 0.5204], ["Al", 0.4369, 0.6046, 0.5876], ["Al", 0.7144, 0.9983, 0.6328], ["Al", 0.0614, 0.9008, 0.8225], ["O", 0.724, 0.4091, 0.9006], ["O", 0.2328, 0.1516, 0.5433], ["Al", 0.8739, 0.4352, 0.9213], ["O", 0.7339, 0.6361, 0.7723], ["O", 0.6238, 0.0995, 0.9944], ["O", 0.8501, 0.2493, 0.4524], ["O", 0.3728, 0.7526, 0.7489], ["O", 0.6018, 0.7368, 0.705], ["Al", 0.5904, 0.3598, 0.7221], ["Al", 0.192, 0.3701, 0.7243], ["O", 0.232, 0.3489, 0.6717], ["O", 0.3525, 0.3439, 0.5392], ["O", 0.5915, 0.6543, 0.9101], ["O", 0.043, 0.1922, 0.9654], ["Al", 0.361, 0.5941, 0.7549], ["O", 0.8308, 0.6727, 0.8365], ["Al", 0.076, 0.4252, 0.8748], ["O", 0.8829, 0.4409, 0.8063], ["O", 0.0658, 0.4319, 0.748], ["Al", 0.383, 0.2013, 0.5644], ["O", 0.9611, 0.0437, 0.7345], ["O", 0.9948, 0.0199, 0.458], ["Al", 0.9545, 0.1697, 0.9214], ["O", 0.1107, 0.3844, 0.8228], ["O", 0.7716, 0.8451, 0.6365], ["Al", 0.5051, 0.4426, 0.8023], ["O", 0.9013, 0.8938, 0.807], ["O", 0.3885, 0.5466, 0.6314], ["Al", 0.9369, 0.3035, 0.55], ["Al", 0.7813, 0.5143, 0.6637], ["Al", 0.9703, 0.1679, 0.4717], ["O", 0.7551, 0.6702, 0.5352], ["O", 0.6207, 0.5079, 0.8343], ["Al", 0.7152, 0.6858, 0.9421], ["Al", 0.6064, 0.0317, 0.5629], ["Al", 0.3538, 0.4574, 0.6707], ["O", 0.829, 0.6643, 0.6772], ["O", 0.1307, 0.1445, 0.638], ["Al", 0.322, 0.757, 0.5404], ["O", 0.8319, 0.3708, 0.6574], ["O", 0.1169, 0.617, 0.4248], ["O", 0.3468, 0.5187, 0.8019], ["O", 0.4159, 0.3245, 0.8299], ["O", 0.6315, 0.2194, 0.8551], ["Al", 0.9796, 0.5055, 0.513], ["O", 0.6853, 0.4816, 0.7056], ["O", 0.896, 0.3766, 0.9783], ["Al", 0.8954, 0.0238, 0.5498], ["O", 0.6295, 0.6209, 0.4221], ["O", 0.6103, 0.3338, 0.7765], ["O", 0.2979, 0.44, 0.9603], ["Al", 0.1944, 0.0047, 0.5654], ["O", 0.8825, 0.0916, 0.6468], ["Al", 0.7771, 0.7828, 0.7963], ["Al", 0.4227, 0.8962, 0.618], ["Al", 0.2952, 0.1451, 0.7366], ["Si", 0.046, 0.1258, 0.762], ["Al", 0.8555, 0.9749, 0.7633], ["Al", 0.4701, 0.8313, 0.7125], ["Al", 0.1141, 0.9097, 0.9102], ["Al", 0.2103, 0.2947, 0.5117], ["O", 0.3846, 0.0899, 0.8722], ["O", 0.2972, 0.3015, 0.7623], ["O", 0.8578, 0.8527, 0.4309], ["O", 0.317, 0.9931, 0.5959], ["O", 0.9827, 0.0115, 0.9135], ["O", 0.4278, 0.7967, 0.5037], ["Al", 0.2753, 0.3785, 0.8107], ["O", 0.4614, 0.8037, 0.968], ["Al", 0.8899, 0.8935, 0.9336]]}, "definitions": "The barrier for holes is the channel's valence edge less the insulator's, and that for electrons is the insulator's conduction edge less the channel's. By our own rule, the glass's valence edge passes over one filled level for every 20 anions, which in oxides usually puts it 0.2 to 0.7 eV under the highest, and with nitrogen can put it further. Its conduction edge passes over up to as many empty levels that are spread over fewer than ten atoms.", "run_times": ["r²SCAN and HSE06 on the channel's crystal in our DFT code (8 atoms): 40 s on 16 vCPUs (AMD EPYC).", "melt, quench and vibrations of the glass with PET-MAD, 6 runs (125 atoms): 2,697 to 4,099 s each on 4 vCPUs (AMD EPYC).", "r²SCAN relaxation of the glass in our DFT code, 6 runs (125 atoms): 99 to 333 s each on 16 vCPUs (AMD EPYC, Intel Xeon).", "levels of the glass in our DFT code, once with HSE06 and twice with dielectric-dependent PBE0, 6 runs (125 atoms): 133 to 356 s each on 16 vCPUs (AMD EPYC, Intel Xeon).", "melt and quench of the insulator on the channel with PET-MAD, 10 runs (247 atoms): 710 to 1,237 s each on 16 vCPUs (AMD EPYC, Intel Xeon).", "r²SCAN relaxation of the stack in our DFT code, 10 runs (247 atoms): 106 to 240 s each on 16 vCPUs (AMD EPYC)."]}